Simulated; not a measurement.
{"material": "amorphous Ti₁O₁.₄₅N₀.₃₆ on monolayer WS₂", "family": "amorphous insulators on monolayer channels", "design": {"channel": "WS2", "host": "Ti", "guest": null, "share": 0.3, "nitrogen": 0.2}, "what": "one periodic stack of amorphous Ti₁O₁.₄₅N₀.₃₆ and monolayer WS₂, with two interfaces", "formula": "Ti42W12H8N16O64S24", "method": "A stack is periodic, with one perfect trigonal prismatic sheet of 12 formula units between the two faces of a film of the insulator. The film was melted and quenched alone by the learned potential PET-MAD, with every mass set to 25 u, and four hydrogens on each face, which extra anions balance (two H₂O in an oxide). Restraints kept it within 21 Å, the anions apart, and each hydrogen on an anion near its face. That potential, with D3's dispersion, laid the sheet on the film and set the stack's height. Then r²SCAN+rVV10 relaxed its atoms for up to about eight steps at Γ, and r²SCAN at one other k-point lined up the sheet and the film's middle by the potentials at their atoms. The insulator's edges are medians over 6 cells of the glass alone, which PET-MAD quenched and r²SCAN relaxed. They are from PBE0 with 1/ε∞ of exact exchange, in one snapshot of PET-MAD's zero-point and 300 K vibrations. The sheet is cut from the 2H crystal, as r²SCAN+rVV10 relaxes that. Its edges are the free sheet's in HSE06, each moved as spin–orbit coupling moves r²SCAN's. The code is our DFT code, but for the crystal, the spin–orbit shifts and the glass's ε∞, which are VASP's.", "check_against_measurements": {"summary": "This method failed its check, against 20 barriers for holes by photoemission on MoS₂ and WS₂ of one or more layers. A change of insulator was 1.31 eV off (root mean square), where 0.5 was allowed and predicting no change gives 1.28. The values were 1.0 eV off, and the worst, one each of TiO₂ and ZnO, 2.5 eV. Three changes of channel on silica were 0.95 eV off, against 0.57. Six conduction edges by internal photoemission were from 0.4 eV too low to 1.4 eV too high. These figures are from before hydrogen was tethered to the anions in the melt. The channel's gap, which the barrier for electrons subtracts, is unchecked, as are the density, the permittivity and the bonds.", "properties": {}}, "caveats": ["The barriers rest on the dipoles of the film's faces, which the potential and the assumed amount of hydrogen set, and the standard errors leave that out. The potential feels no long-range field, and nothing keeps a film unpolarised. So a stack's barriers are for the film's middle, between faces whose own can differ by 2 eV. An insulator that is grown on a sheet may meet it quite differently, and its screening of the sheet's gap isn't included.", "A stack has a gap if r²SCAN gives it over 0.3 eV at its one k-point. The others are averaged in, and the mean is unsound if they are the majority.", "By our own rule, a cell is partly crystallised if its cations' strongest Bragg peak is over half a perfect crystal's. Glassy ones have 0.15 to 0.4 of it, and some lie between.", "The hybrid's gaps of these glasses can miss those of real films by about 2 eV either way. Silica's is 9.9 eV against a measured 8.9 (Afanas'ev and Stesmans, 2000).", "The quick quench leaves defects in some films, such as molecules of water, or silicon with under four anions."], "this_stack": {"electron_barrier_ev": 0.359, "hole_barrier_ev": 0.988, "r2scan_gap_at_one_k_point_ev": 2.081}, "mean_of_all_stacks": {"electron_barrier_ev": -0.058, "hole_barrier_ev": 1.405, "percent_with_a_gap": 100.0}, "partly_crystallised": false, "strongest_bragg_peak_of_the_cations": 0.191, "closest_pair_across_without_hydrogen": {"atoms": "S–O", "angstrom": 2.87}, "hydrogens_on_no_anion": 0, "oxygens_with_two_or_more_hydrogens": 0, "quench_ps": 14.7, "structure_from_learned_potential": {"lattice_angstrom": [[10.97, 0.0, 0.0], [-5.485, 9.5, 0.0], [0.0, 0.0, 22.997]], "sites_fractional": [["W", 0.162, 0.6836, 0.0629], ["S", 0.8305, 0.3515, 0.9949], ["S", 0.8265, 0.3491, 0.1309], ["W", 0.3283, 0.0166, 0.0616], ["S", 0.9944, 0.683, 0.9952], ["S", 0.9952, 0.6835, 0.1312], ["W", 0.1634, 0.1835, 0.0638], ["S", 0.8282, 0.8499, 0.9958], ["S", 0.828, 0.8493, 0.131], ["W", 0.328, 0.5164, 0.0631], ["S", 0.9971, 0.1837, 0.9972], ["S", 0.9945, 0.1829, 0.1315], ["W", 0.494, 0.8493, 0.0615], ["S", 0.1608, 0.5156, 0.9953], ["S", 0.1623, 0.5179, 0.1315], ["W", 0.4946, 0.35, 0.0619], ["S", 0.1602, 0.0165, 0.9947], ["S", 0.1628, 0.0159, 0.1309], ["W", 0.6615, 0.6831, 0.0629], ["S", 0.3273, 0.3498, 0.9948], ["S", 0.33, 0.351, 0.1311], ["W", 0.8288, 0.0159, 0.0629], ["S", 0.4952, 0.682, 0.9945], ["S", 0.4955, 0.6846, 0.1303], ["W", 0.6621, 0.1846, 0.0613], ["S", 0.3273, 0.849, 0.9937], ["S", 0.3294, 0.8521, 0.1294], ["W", 0.8284, 0.5164, 0.0632], ["S", 0.4955, 0.184, 0.9934], ["S", 0.4951, 0.1836, 0.1291], ["W", 0.9952, 0.8498, 0.0631], ["S", 0.6631, 0.5177, 0.9947], ["S", 0.6606, 0.5158, 0.1303], ["W", 0.9953, 0.3508, 0.0639], ["S", 0.6636, 0.0171, 0.994], ["S", 0.6613, 0.0174, 0.1278], ["O", 0.4161, 0.5708, 0.6396], ["Ti", 0.5619, 0.8747, 0.7759], ["Ti", 0.236, 0.6664, 0.3062], ["O", 0.9145, 0.2412, 0.8803], ["O", 0.053, 0.1572, 0.7953], ["O", 0.0129, 0.9728, 0.5439], ["O", 0.7167, 0.7754, 0.6273], ["O", 0.5136, 0.4474, 0.3759], ["N", 0.6156, 0.8811, 0.6986], ["O", 0.7232, 0.0366, 0.7999], ["Ti", 0.4509, 0.5793, 0.367], ["O", 0.3803, 0.694, 0.7583], ["Ti", 0.9663, 0.0864, 0.4942], ["O", 0.7946, 0.5999, 0.2561], ["O", 0.7752, 0.9928, 0.474], ["Ti", 0.4132, 0.1059, 0.7376], ["Ti", 0.3848, 0.2959, 0.4273], ["O", 0.0839, 0.1952, 0.3179], ["O", 0.6338, 0.3548, 0.5492], ["Ti", 0.7465, 0.4202, 0.6159], ["Ti", 0.2437, 0.254, 0.7855], ["Ti", 0.5204, 0.7609, 0.6288], ["O", 0.3603, 0.7986, 0.2561], ["N", 0.9201, 0.455, 0.5051], ["Ti", 0.6027, 0.7867, 0.4774], ["O", 0.281, 0.412, 0.7342], ["O", 0.9364, 0.3404, 0.765], ["Ti", 0.1266, 0.3462, 0.3662], ["N", 0.2482, 0.94, 0.69], ["Ti", 0.518, 0.9395, 0.2917], ["Ti", 0.4181, 0.4108, 0.6807], ["Ti", 0.7571, 0.7186, 0.8142], ["O", 0.4598, 0.0777, 0.5508], ["Ti", 0.4255, 0.2455, 0.5431], ["O", 0.8607, 0.3489, 0.2879], ["O", 0.4475, 0.0522, 0.3267], ["Ti", 0.2862, 0.9863, 0.3658], ["Ti", 0.6771, 0.0911, 0.654], ["N", 0.0177, 0.9656, 0.43], ["Ti", 0.0376, 0.649, 0.5352], ["N", 0.1857, 0.6449, 0.4922], ["O", 0.5134, 0.2536, 0.4553], ["Ti", 0.9833, 0.2564, 0.6267], ["Ti", 0.6807, 0.2475, 0.3128], ["O", 0.1746, 0.8263, 0.571], ["Ti", 0.9961, 0.4847, 0.7149], ["N", 0.5818, 0.728, 0.83], ["Ti", 0.1683, 0.076, 0.6582], ["Ti", 0.1363, 0.9592, 0.486], ["O", 0.6011, 0.1112, 0.2418], ["O", 0.1278, 0.9162, 0.3196], ["O", 0.896, 0.8764, 0.2917], ["O", 0.4229, 0.6604, 0.4338], ["O", 0.2595, 0.1618, 0.4918], ["O", 0.2799, 0.0964, 0.5977], ["O", 0.839, 0.4941, 0.6977], ["O", 0.295, 0.533, 0.3164], ["Ti", 0.3267, 0.9461, 0.6145], ["Ti", 0.0311, 0.0213, 0.3473], ["O", 0.4252, 0.9406, 0.7726], ["O", 0.4401, 0.4193, 0.4978], ["Ti", 0.3723, 0.4913, 0.553], ["Ti", 0.928, 0.4896, 0.3453], ["O", 0.1193, 0.6582, 0.7425], ["Ti", 0.601, 0.0539, 0.5217], ["N", 0.6756, 0.9128, 0.2509], ["Ti", 0.7139, 0.8371, 0.3257], ["O", 0.1957, 0.4262, 0.5319], ["O", 0.363, 0.7962, 0.6444], ["Ti", 0.7988, 0.1213, 0.4125], ["Ti", 0.8309, 0.7285, 0.4449], ["Ti", 0.291, 0.7949, 0.7216], ["O", 0.7653, 0.5585, 0.807], ["O", 0.7336, 0.5436, 0.4604], ["N", 0.7853, 0.2677, 0.6227], ["O", 0.2733, 0.9294, 0.4457], ["O", 0.118, 0.212, 0.6448], ["O", 0.5334, 0.8142, 0.3421], ["O", 0.9749, 0.9224, 0.6526], ["O", 0.5983, 0.4021, 0.6612], ["N", 0.8722, 0.6511, 0.3604], ["O", 0.3406, 0.3981, 0.8371], ["O", 0.6023, 0.6373, 0.3059], ["Ti", 0.8661, 0.7915, 0.5791], ["Ti", 0.953, 0.7365, 0.2907], ["O", 0.4969, 0.6951, 0.5466], ["O", 0.0599, 0.6336, 0.2852], ["O", 0.3903, 0.3535, 0.5979], ["N", 0.7578, 0.7665, 0.5142], ["O", 0.5143, 0.0928, 0.671], ["O", 0.842, 0.999, 0.3642], ["Ti", 0.3263, 0.7743, 0.4464], ["O", 0.8322, 0.8388, 0.7548], ["O", 0.6778, 0.7414, 0.4072], ["O", 0.2735, 0.1457, 0.3762], ["O", 0.3049, 0.1179, 0.812], ["N", 0.0689, 0.4821, 0.3857], ["O", 0.9966, 0.7504, 0.4851], ["Ti", 0.4214, 0.5531, 0.7868], ["O", 0.8793, 0.8154, 0.8721], ["O", 0.8757, 0.6212, 0.5899], ["O", 0.687, 0.0985, 0.3487], ["Ti", 0.8127, 0.909, 0.6875], ["N", 0.5074, 0.8993, 0.4772], ["N", 0.3172, 0.2091, 0.7121], ["O", 0.9515, 0.1896, 0.5521], ["O", 0.8586, 0.1024, 0.6783], ["Ti", 0.6718, 0.4448, 0.7438], ["O", 0.6251, 0.9688, 0.5896], ["O", 0.5851, 0.3455, 0.2787], ["O", 0.2822, 0.3991, 0.4074], ["O", 0.0628, 0.4437, 0.6503], ["N", 0.5499, 0.529, 0.7424], ["Ti", 0.7223, 0.3773, 0.4681], ["O", 0.5788, 0.2628, 0.7653], ["N", 0.9957, 0.2327, 0.4318], ["N", 0.7385, 0.3755, 0.3767], ["O", 0.7189, 0.1919, 0.468], ["Ti", 0.683, 0.5231, 0.3238], ["Ti", 0.9028, 0.1863, 0.8063], ["Ti", 0.0705, 0.4442, 0.4757], ["O", 0.2768, 0.7846, 0.3665], ["H", 0.5871, 0.3539, 0.2369], ["H", 0.6313, 0.8332, 0.2212], ["H", 0.669, 0.1192, 0.2133], ["H", 0.7645, 0.9919, 0.233], ["H", 0.5714, 0.7488, 0.8726], ["H", 0.3423, 0.1208, 0.8502], ["H", 0.9482, 0.9141, 0.8693], ["H", 0.9751, 0.2403, 0.9106]]}, "structure_after_r2scan": {"lattice_angstrom": [[10.97, 0.0, 0.0], [-5.485, 9.5, 0.0], [0.0, 0.0, 22.997]], "sites_fractional": [["W", 0.1781, 0.7191, 0.0615], ["S", 0.846, 0.3864, 0.993], ["S", 0.843, 0.3848, 0.1299], ["W", 0.3448, 0.052, 0.0609], ["S", 0.0113, 0.7186, 0.9932], ["S", 0.0112, 0.7186, 0.13], ["W", 0.1792, 0.2188, 0.0627], ["S", 0.8454, 0.8865, 0.9935], ["S", 0.8446, 0.8847, 0.1296], ["W", 0.344, 0.5512, 0.0616], ["S", 0.0148, 0.2197, 0.995], ["S", 0.0112, 0.2184, 0.1307], ["W", 0.5106, 0.8852, 0.0604], ["S", 0.1772, 0.5513, 0.9935], ["S", 0.1782, 0.5526, 0.1302], ["W", 0.5112, 0.3858, 0.0606], ["S", 0.1776, 0.0525, 0.9933], ["S", 0.1788, 0.0508, 0.1301], ["W", 0.6781, 0.7187, 0.0609], ["S", 0.3433, 0.3846, 0.9932], ["S", 0.3463, 0.3861, 0.1302], ["W", 0.8461, 0.0523, 0.0612], ["S", 0.5104, 0.7174, 0.9928], ["S", 0.5112, 0.7191, 0.1289], ["W", 0.6782, 0.2197, 0.0603], ["S", 0.3437, 0.8849, 0.9924], ["S", 0.3457, 0.8866, 0.1291], ["W", 0.8444, 0.552, 0.0614], ["S", 0.5109, 0.2189, 0.9922], ["S", 0.5117, 0.2196, 0.1288], ["W", 0.0114, 0.8851, 0.0615], ["S", 0.6786, 0.5525, 0.9924], ["S", 0.677, 0.5519, 0.1291], ["W", 0.011, 0.3854, 0.0622], ["S", 0.6792, 0.0522, 0.9922], ["S", 0.6788, 0.0522, 0.1269], ["O", 0.4066, 0.5562, 0.6408], ["Ti", 0.5512, 0.855, 0.776], ["Ti", 0.2346, 0.6657, 0.3055], ["O", 0.9054, 0.2218, 0.882], ["O", 0.0441, 0.1401, 0.7932], ["O", 0.0254, 0.9533, 0.5518], ["O", 0.7107, 0.761, 0.6303], ["O", 0.5088, 0.4433, 0.3768], ["N", 0.6094, 0.8676, 0.6989], ["O", 0.715, 0.0199, 0.8], ["Ti", 0.4483, 0.5765, 0.3669], ["O", 0.3768, 0.6779, 0.7562], ["Ti", 0.923, 0.0102, 0.5004], ["O", 0.7923, 0.5942, 0.2574], ["O", 0.7405, 0.9796, 0.4722], ["Ti", 0.4138, 0.0932, 0.7382], ["Ti", 0.3766, 0.2947, 0.4284], ["O", 0.0788, 0.1879, 0.3192], ["O", 0.6306, 0.3565, 0.5488], ["Ti", 0.7443, 0.409, 0.6147], ["Ti", 0.2344, 0.2354, 0.7852], ["Ti", 0.5162, 0.7456, 0.6295], ["O", 0.361, 0.7994, 0.2563], ["N", 0.9145, 0.4446, 0.5059], ["Ti", 0.5929, 0.7771, 0.479], ["O", 0.2716, 0.3917, 0.7334], ["O", 0.9296, 0.3238, 0.7668], ["Ti", 0.1188, 0.3405, 0.3664], ["N", 0.2396, 0.9208, 0.6864], ["Ti", 0.5171, 0.938, 0.2938], ["Ti", 0.4109, 0.3933, 0.6806], ["Ti", 0.7491, 0.7031, 0.8156], ["O", 0.4704, 0.0777, 0.5508], ["Ti", 0.4284, 0.2373, 0.543], ["O", 0.8567, 0.3484, 0.2884], ["O", 0.451, 0.0528, 0.3304], ["Ti", 0.2863, 0.9832, 0.3679], ["Ti", 0.677, 0.0812, 0.652], ["N", 0.0142, 0.9599, 0.4372], ["Ti", 0.0362, 0.642, 0.5309], ["N", 0.1819, 0.6235, 0.494], ["O", 0.5118, 0.2553, 0.4557], ["Ti", 0.9917, 0.2402, 0.6197], ["Ti", 0.6775, 0.244, 0.3138], ["O", 0.1869, 0.8328, 0.5602], ["Ti", 0.9905, 0.465, 0.7144], ["N", 0.5716, 0.7078, 0.8301], ["Ti", 0.1697, 0.0555, 0.6584], ["Ti", 0.1483, 0.9513, 0.4926], ["O", 0.5939, 0.1091, 0.243], ["O", 0.1241, 0.9112, 0.3238], ["O", 0.897, 0.8783, 0.292], ["O", 0.4175, 0.6546, 0.4338], ["O", 0.2649, 0.1492, 0.493], ["O", 0.2885, 0.0893, 0.599], ["O", 0.8332, 0.4747, 0.6956], ["O", 0.2939, 0.5334, 0.3167], ["Ti", 0.3342, 0.9387, 0.6119], ["Ti", 0.0324, 0.0198, 0.3524], ["O", 0.4161, 0.9228, 0.7713], ["O", 0.4249, 0.4108, 0.4978], ["Ti", 0.3566, 0.4739, 0.5561], ["Ti", 0.9265, 0.4895, 0.3447], ["O", 0.1135, 0.6402, 0.7407], ["Ti", 0.6069, 0.0442, 0.5216], ["N", 0.6788, 0.9175, 0.2534], ["Ti", 0.715, 0.835, 0.3266], ["O", 0.1705, 0.396, 0.5414], ["O", 0.3567, 0.7823, 0.6424], ["Ti", 0.7985, 0.119, 0.4136], ["Ti", 0.8314, 0.7227, 0.4435], ["Ti", 0.2829, 0.7789, 0.719], ["O", 0.7619, 0.5463, 0.8039], ["O", 0.735, 0.5455, 0.4658], ["N", 0.7697, 0.2509, 0.6158], ["O", 0.2776, 0.9254, 0.4458], ["O", 0.1159, 0.193, 0.6427], ["O", 0.5345, 0.8134, 0.344], ["O", 0.9662, 0.9051, 0.6558], ["O", 0.593, 0.3889, 0.6609], ["N", 0.8636, 0.6526, 0.3617], ["O", 0.326, 0.3799, 0.8373], ["O", 0.6004, 0.6357, 0.307], ["Ti", 0.8681, 0.7832, 0.5874], ["Ti", 0.9483, 0.7366, 0.2928], ["O", 0.4962, 0.676, 0.5475], ["O", 0.0574, 0.636, 0.2866], ["O", 0.385, 0.3424, 0.5978], ["N", 0.784, 0.8012, 0.5151], ["O", 0.5086, 0.0754, 0.6713], ["O", 0.8408, 0.9882, 0.3692], ["Ti", 0.3182, 0.7607, 0.4474], ["O", 0.8254, 0.8309, 0.7585], ["O", 0.6705, 0.7314, 0.4103], ["O", 0.2628, 0.1377, 0.3793], ["O", 0.2991, 0.1016, 0.8108], ["N", 0.0629, 0.4792, 0.3852], ["O", 0.0031, 0.74, 0.4772], ["Ti", 0.4114, 0.5339, 0.7866], ["O", 0.8663, 0.7925, 0.8757], ["O", 0.8814, 0.6196, 0.5895], ["O", 0.6934, 0.0993, 0.3476], ["Ti", 0.8047, 0.8995, 0.6907], ["N", 0.4877, 0.8804, 0.4842], ["N", 0.3124, 0.1909, 0.7113], ["O", 0.9294, 0.1442, 0.5511], ["O", 0.8559, 0.0927, 0.6755], ["Ti", 0.667, 0.4296, 0.7423], ["O", 0.6202, 0.952, 0.5899], ["O", 0.5766, 0.3376, 0.2797], ["O", 0.277, 0.395, 0.4072], ["O", 0.0509, 0.4226, 0.6496], ["N", 0.5407, 0.5111, 0.7418], ["Ti", 0.7142, 0.3707, 0.4656], ["O", 0.5775, 0.2475, 0.7651], ["N", 0.9888, 0.2349, 0.4295], ["N", 0.7327, 0.378, 0.3766], ["O", 0.71, 0.1876, 0.4666], ["Ti", 0.6769, 0.5171, 0.3225], ["Ti", 0.8924, 0.1675, 0.8068], ["Ti", 0.0594, 0.4231, 0.4785], ["O", 0.278, 0.7822, 0.3662], ["H", 0.574, 0.3364, 0.2376], ["H", 0.6373, 0.8397, 0.2228], ["H", 0.6587, 0.1149, 0.2134], ["H", 0.7679, 0.9997, 0.2369], ["H", 0.5584, 0.7254, 0.8728], ["H", 0.3267, 0.0963, 0.8501], ["H", 0.934, 0.8916, 0.8727], ["H", 0.991, 0.3053, 0.8935]]}, "definitions": "The barrier for holes is the channel's valence edge less the insulator's, and that for electrons is the insulator's conduction edge less the channel's. By our own rule, the glass's valence edge passes over one filled level for every 20 anions, which in oxides usually puts it 0.2 to 0.7 eV under the highest, and with nitrogen can put it further. Its conduction edge passes over up to as many empty levels that are spread over fewer than ten atoms.", "run_times": ["r²SCAN and HSE06 on the channel in our DFT code, 2 runs (3 to 12 atoms): 22 to 28 s each on 16 vCPUs (AMD EPYC, Intel Xeon).", "melt, quench and vibrations of the glass with PET-MAD, 6 runs (107 atoms): 2,569 to 3,257 s each on 4 vCPUs (AMD EPYC).", "r²SCAN relaxation of the glass in our DFT code, 6 runs (107 atoms): 249 to 757 s each on 16 vCPUs (AMD EPYC).", "levels of the glass in our DFT code, once with HSE06 and twice with dielectric-dependent PBE0, 6 runs (107 atoms): 299 to 1,063 s each on 16 vCPUs (AMD EPYC, Intel Xeon).", "melt and quench of the film with PET-MAD, 16 runs (130 atoms): 1,856 to 2,684 s each on 4 vCPUs (AMD EPYC).", "relaxation of the sheet on the film with PET-MAD and D3, 16 runs (166 atoms): 508 to 703 s each on 4 vCPUs (AMD EPYC).", "r²SCAN+rVV10 relaxation of the stack in our DFT code, 16 runs (166 atoms): 76 to 157 s each on 16 vCPUs (AMD EPYC, Intel Xeon)."]}